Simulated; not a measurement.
{"formula": "Co3(P2O7)2", "space_group": "P2_1/c", "property": "altermagnetism and spin splitting", "method": {"name": "r²SCAN+U (U = 2.3 eV on Co)", "program": "dft", "known_error": "Its classing of a given order agreed with a second analysis for all 137 antiferromagnets in our tests, and r²SCAN overstated the largest splitting by 40% in the one metal that we set against photoemission (Yang et al., arXiv:2405.12575)."}, "notes": ["These values belong to the calculated collinear order, which may well not be the real one, and another order would have others.", "The remaining notes are on the crystal's structure and ground state.", "In our tests on oxides, the gap in r²SCAN with a U missed measured ones by 0.5 eV on average, and was about as often too wide as too narrow.", "r²SCAN+U can choose the wrong magnetic order, or give one to a crystal that really has none."], "structure": {"cell": {"a": 7.196, "b": 7.783, "c": 9.269, "beta": 109.77}, "sites": [["Co", "2a", 0, 0, 0], ["Co", "4e", 0.1956, 0.1251, 0.5312], ["P", "4e", 0.1137, 0.7121, 0.8019], ["P", "4e", 0.4007, 0.0406, 0.2895], ["O", "4e", 0.0011, 0.2137, 0.8711], ["O", "4e", 0.0345, 0.5796, 0.8884], ["O", "4e", 0.1312, 0.615, 0.3795], ["O", "4e", 0.2664, 0.1069, 0.1318], ["O", "4e", 0.3257, 0.6507, 0.8095], ["O", "4e", 0.3721, 0.152, 0.4137], ["O", "4e", 0.3851, 0.5127, 0.1923]], "relaxed_in": "r²SCAN+U (U = 2.3 eV on Co)", "starting_structure": "a calculated one from the Materials Project"}, "values": {"is_altermagnet": true, "largest_spin_moment_within_a_sphere_μB": 3.04, "wave_type": "d", "mean_splitting_in_the_top_1_eV_of_filled_states_eV": 0.012, "mean_splitting_in_the_bottom_1_eV_of_empty_states_eV": 0.003, "largest_splitting_in_those_filled_states_eV": 0.085, "is_clearly_below_other_sorts_of_order": null, "best_other_order_less_best_altermagnet_meV_per_magnetic_atom": 4.1}, "ground_state": {"method": "r²SCAN+U", "program": "dft", "energy_above_hull_meV_per_atom": 42, "magnetic_order": "antiferromagnetic", "kind_of_order_is_decided_in_this_method": false}, "notes_on_the_results": {"notes": ["In the calculated order, spins are parallel out to 3.31 Å, and opposed in all of the Co1–Co2 pairs at 4.74 Å and in none of the Co2–Co2 pairs at 5.00 Å. An element's sites are numbered as they come in the structure. The real crystal's pattern can be another.", "It is an altermagnet, of d-wave type. No translation or inversion takes one spin's atoms to the other's, but a twofold screw rotation does. So the two spins' bands are split, with a sign that changes across two surfaces through Γ. Of the orders that were searched, the best that isn't an altermagnet lies 4.1 meV per Co higher. That compares the best order of each sort on the structure and k-points of the search's rougher runs, and so leaves out what each gains by relaxing. An order that alternates from cell to cell is no altermagnet. For each of the 7 distinct ways to double the cell, the one that is most like this order was also run, with no atom moved from this order's own relaxed structure. The lowest of those, which alternates across the (001) planes, lies 5.1 meV per Co higher. The energy that is given for the best other order counts the lowest of the doubled cells too.", "The splittings leave out spin–orbit coupling, and are between each band and the same band of the other spin at its k-point. A mean splitting is over a mesh of 251 k-points that is skewed to keep off the planes where symmetry allows no splitting. The largest splitting found in the top 1 eV of the filled states is 0.085 eV, between −0.91 and −0.83 eV from the valence top, at a point near k = (0.3, 0.33, −0.2). Bands are paired in order of energy, which understates a splitting where they cross. Here k is in the reciprocal axes of the conventional cell."]}, "run_times": {"this_property": ["r²SCAN+U single point with band energies (42 atoms, 96 k-points, bands at 125 k-points, spin-polarised): 2.0 min on 16 vCPUs (AMD EPYC).", "r²SCAN+U single point, 8 runs (spin-polarised): from 35 s (42 atoms, 48 k-points) to 3.1 min (84 atoms, 24 k-points) on 16 vCPUs (AMD EPYC), summing to 13 min.", "Together these used 4.1 vCPU-hours."]}}